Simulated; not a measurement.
{"subject": "Diffusion of one Ti adatom on W(110) under 1.5% of biaxial compression", "series": ["Adatoms on W(110) under 1.5% of biaxial compression, in which the adatom changes", "Ti adatoms on W(110), under strain, in which the biaxial strain changes"], "substrate": "The cell has W₆₄ and one adatom, in 10.79 × 10.79 Å at 109°, and is 22.2 Å high. It was cut from the bcc crystal (a = 3.162 Å in r²SCAN+rVV10), with close-packed rows along x, and its lowest 32 atoms are held. The clean slab was relaxed in each semilocal method, also from one random shake, which found nothing lower by over 0.02 eV. No other reconstruction was tried, whatever the real face does.", "method": {"r²SCAN+rVV10": "Plane-wave PAW in the DFT code, with a cutoff of 450 eV (the middle of a smooth one), 3 × 3 k-points centred on Γ, Gaussian smearing of 0.15 eV extrapolated to zero, and a dipole correction. Spin is collinear, with a free moment. Each site and saddle is converged to 0.03 eV/Å on DFT's own forces, and each saddle's DFT curvature along its path is negative or nearly zero, unless a doubt says otherwise. Forces had an SCF tolerance of 1e-6 eV an atom, which is looser than the default. Each energy had the default, and the program's search for lower electronic states.", "PBEsol": "Converged in the same way at its own lattice constant (-0.2%), with a cutoff of 420 eV. Its points began at r²SCAN+rVV10's, and it had no search of its own for other sites or paths.", "RPBE": "Converged in the same way at its own lattice constant (+1.1%), with a cutoff of 420 eV. Its points began at r²SCAN+rVV10's, and it had no search of its own for other sites or paths.", "search": "The learned potential PET-MAD-S v1.6.0 and then PET-OMAD-S v1.0.0, corrected to this case's 9 r²SCAN+rVV10 points, proposed the structures. From 6 unlike places it found 1 site and traced 2 paths between sites, and 2 exchanges with one surface atom, of which DFT followed the lowest if it came within about 0.6 eV of the hops. Every energy here is DFT's, but which sites a saddle joins, and the stability of each point in other directions, rest on that corrected potential. An exchange that DFT didn't follow can still end far below the adatom's lowest site.", "left_out": "The energies have no zero-point or thermal part, and no spin–orbit coupling. The cell is neutral, and the surface has no defects but those named."}, "known_errors": ["No measurement on a strained, capped, alloyed or partly covered metal was compared. Against 87 measured barriers on flat faces, mostly of metals, r²SCAN+rVV10's median error is 26% (0.08 eV), more often too high than too low, which misses our mark of 20%. Between cases that share an adatom or a substrate and differ by over 0.1 eV, it has the right order in 169 of 186 pairs, with a mean error of 47% of the mean difference. The measurements have errors too, and those of different laboratories sometimes differ severalfold. On the 67 that all three have, the median errors are 25% in r²SCAN+rVV10, 26% in PBEsol and 19% in RPBE.", "Against 26 measured adsorption energies of metal atoms, nearly all on metals, r²SCAN+rVV10's median error is 26% (0.53 eV; always guessing the measured median gives 15%), and it binds too strongly in 21. That misses our mark of 10%.", "A harder search from other starts, begun on another potential, was made for 24 random cases of this sort. It changed none of 31 barriers by over 0.03 eV, and 2 more had a value in only one of the searches. Rearranged structures are only met by chance, and it met one over 0.1 eV below the usual search's lowest in 1 of those cases. In one its lowest site was 1.6 eV (20%) higher.", "In 15 random cases on flat metals, two more layers with a finer k-mesh and more vacuum changed barriers by a mean of 0.01 eV (2% of their mean size) and at most 0.03 eV, and adsorption energies by a mean of 0.04 eV (1% or less of their mean size) and at most 0.14 eV. In 1 case the larger cell gave no barrier. In one more the two cells' lowest sites were unlike structures, 2.8 eV apart.", "In 11 random cases on flat metals, a wider cell changed barriers by a mean of 0.01 eV (3% of their mean size) and at most 0.07 eV, and adsorption energies by a mean of 0.04 eV (1% of their mean size) and at most 0.11 eV. In one more the two cells' lowest sites were unlike structures, 1.1 eV apart."], "meanings": "An adsorption energy is from the clean slab and the free atom, and is negative where the atom binds. A barrier for hopping is the highest saddle on the lowest route that was found from the adatom's lowest site to a copy of it, less that site's energy. A structure counts as rearranged, and not as a site, if an atom of the slab has left its place, or if the adatom lies over 2 Å below where it would touch the slab from above (by covalent radii).", "energies_eV": {"barrier for hopping, in the easiest direction": {"r²SCAN+rVV10": 0.473, "PBEsol": 0.468, "RPBE": 0.457}, "adsorption energy": {"r²SCAN+rVV10": -5.161, "PBEsol": -5.856, "RPBE": -4.95}}, "agreement_between_methods": ["The barrier for hopping spans 0.016 eV among these 3 methods, or 3% of their mean size.", "The adsorption energy spans 0.906 eV among these 3 methods, or 17% of their mean size.", "They agree on the sign of each energy that more than one of them gives."], "rates_per_second": {"about": "At 25, 100, 250 and 400 °C, for crossing one copy of that saddle from the site that its barrier counts from, by transition-state theory with no tunnelling or recrossing. Every method takes r²SCAN+rVV10's prefactors, which treat the adatom alone, on a held slab, as a quantum harmonic oscillator. The prefactors haven't been checked against measurements, and an error of 0.1 eV in a barrier changes a rate 49-fold at 25 °C and 5.6-fold at 400 °C.", "hopping, in the easiest direction": {"prefactor": "3.2e12, 3.2e12, 3.2e12, 3.2e12 (from vibrations of 2.6, 4.4 and 7.8 THz at the site, and 3.7 and 7.5 THz across the saddle)", "r²SCAN+rVV10": "3.3e4, 1.3e6, 8.8e7, 9.1e8", "PBEsol": "4.0e4, 1.5e6, 9.9e7, 9.9e8", "RPBE": "6.1e4, 2.2e6, 1.3e8, 1.2e9", "fastest_over_slowest": "1.9, 1.6, 1.4, 1.3"}}, "routes_in_r²SCAN+rVV10": {"barrier for hopping, in the easiest direction": "Routes of this height span the whole plane. On the corrected potential one of them has 1 move, of 2.7 Å, and advances by (-2.7, 0.0) Å."}, "sites_and_saddles_in_r²SCAN+rVV10": {"lowest site": {"place": "a long bridge (the lattice's own site)", "nearest_neighbours_A": "2 W at 2.57, 2 W at 2.91", "height_over_the_clean_slab's_outermost_atom_A": 2.01, "most_displaced_atom_of_the_slab": "W, by 0.08 Å", "adatom's_Bader_charge_e": 0.85, "adatom's_Hirshfeld_moment_muB": 1.22, "cell's_moment_muB": 1.39, "change_in_the_work_function_eV": -0.89, "atoms_around_the_adatom_A": "Ti 0.00 0.00 0.00; W -0.91 -1.29 -2.02; W 0.91 1.29 -2.02; W -1.77 1.25 -1.95; W 1.77 -1.25 -1.95; W 0.00 0.00 -4.22"}, "saddle of the hop": {"energy_over_the_lowest_site_eV": 0.473, "place": "a short bridge", "nearest_neighbours_A": "2 W at 2.52", "height_over_the_clean_slab's_outermost_atom_A": 2.06, "most_displaced_atom_of_the_slab": "W, by 0.06 Å", "adatom's_Bader_charge_e": 0.85, "adatom's_Hirshfeld_moment_muB": 1.32, "cell's_moment_muB": 1.38, "change_in_the_work_function_eV": -0.9, "adatom's_rough_share_of_the_motion_along_the_path": 0.97, "atoms_around_the_adatom_A": "Ti 0.00 0.00 0.00; W -0.45 1.32 -2.10; W 0.45 -1.32 -2.10; W -2.22 -1.25 -2.01; W 2.22 1.25 -2.01; W -3.13 1.28 -2.03; W 3.13 -1.28 -2.03"}}, "clean_surface": {"work_function_eV": {"r²SCAN+rVV10": 5.06, "PBEsol": 4.96, "RPBE": 4.74}, "top_layer's_d_band_centre_from_the_Fermi_level_eV": {"r²SCAN+rVV10": {"W": -0.02}}}, "free_atom": {"moment_muB": {"r²SCAN+rVV10": 4.0, "PBEsol": 4.0, "RPBE": 3.7}, "note": "Each is that method's lowest state, while the real atom has 2 unpaired electrons (by ASE's table)."}, "run_times": ["r²SCAN+rVV10 relaxation of a bulk metal in the DFT code (1 atoms): 9 s on 8 vCPUs (AMD EPYC).", "r²SCAN+rVV10 relaxation of a clean slab (64 atoms): 350 s on 16 vCPUs (AMD EPYC).", "search for sites and paths on the learned potential PET-MAD-S v1.6.0 (65 atoms): 470 s on 8 vCPUs (AMD EPYC).", "r²SCAN+rVV10 single points that steer the search in the DFT code, 2 runs (65 atoms): 223 to 655 s each on 16 vCPUs (AMD EPYC, Intel Xeon).", "search for sites and paths on the learned potential PET-OMAD-S v1.0.0, corrected to the DFT points so far, 2 runs (65 atoms): 97 to 146 s each on 8 vCPUs (AMD EPYC).", "r²SCAN+rVV10 points that settle a minimum, and its search for lower states, in the DFT code (65 atoms): 327 s on 16 vCPUs (AMD EPYC).", "r²SCAN+rVV10 points that settle a saddle, and its search for lower states, in the DFT code (65 atoms): 379 s on 16 vCPUs (AMD EPYC).", "r²SCAN+rVV10 single point of a clean slab, with the search for lower states, in the DFT code (64 atoms): 361 s on 16 vCPUs (AMD EPYC).", "r²SCAN+rVV10 states of a free atom in the DFT code (1 atoms): 146 s on 8 vCPUs (AMD EPYC).", "r²SCAN+rVV10 single points for the adatom's vibrations in the DFT code, 2 runs (65 atoms): 842 to 978 s each on 16 vCPUs (AMD EPYC 9755, Intel Xeon).", "PBEsol relaxation of a bulk metal in the DFT code (1 atoms): 8 s on 8 vCPUs (AMD EPYC).", "PBEsol relaxation of a clean slab, 2 runs (64 atoms): 19 to 473 s each on 16 vCPUs (AMD EPYC, AMD EPYC 9755).", "PBEsol single point of a clean slab, with the search for lower states, in the DFT code (64 atoms): 272 s on 16 vCPUs (Intel Xeon 6975P-C).", "PBEsol states of a free atom in the DFT code (1 atoms): 24 s on 8 vCPUs (AMD EPYC).", "PBEsol points that settle a minimum, and its search for lower states, in the DFT code (65 atoms): 281 s on 16 vCPUs (Intel Xeon).", "PBEsol points that settle a saddle, and its search for lower states, in the DFT code (65 atoms): 738 s on 16 vCPUs (Intel Xeon).", "RPBE relaxation of a bulk metal in the DFT code (1 atoms): 7 s on 8 vCPUs (AMD EPYC).", "RPBE relaxation of a clean slab, 2 runs (64 atoms): 35 to 199 s each on 16 vCPUs (AMD EPYC, Intel Xeon 6975P-C).", "RPBE single point of a clean slab, with the search for lower states, in the DFT code (64 atoms): 560 s on 16 vCPUs (Intel Xeon).", "RPBE states of a free atom in the DFT code (1 atoms): 65 s on 8 vCPUs (AMD EPYC).", "RPBE points that settle a minimum, and its search for lower states, in the DFT code (65 atoms): 486 s on 16 vCPUs (Intel Xeon).", "RPBE points that settle a saddle, and its search for lower states, in the DFT code (65 atoms): 419 s on 16 vCPUs (Intel Xeon)."]}